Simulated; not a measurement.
{"formula": "Ag3Au12Zn", "space_group": "P4/mmm", "property": "relaxed structure and formation energy", "method": {"name": "r²SCAN", "program": "dft", "known_error": "On alloys and other crystals with few anions or none in our tests, it missed measured formation enthalpies by 0.05 eV per atom and volumes by 1.5% on average. Its competing phases and elements may have used any of our builds. Put on one zero, their energies agreed within 0.13 meV per atom in nine of ten, but about one magnetic run in fifty ended in another state."}, "notes": ["A learned potential took the relaxation's first steps, and DFT finished it. No distortion of lower symmetry was looked for, except any that an order of spins or orbitals brings, so the crystal may be unstable against one.", "The values with spin–orbit coupling rest on a further run, with no atom moved. All the others leave it out.", "The hull is built from a list of measured and predicted phases of these elements, in the same method. Most of those were relaxed by a learned potential and then loosely by DFT, which in a few left the potential's cell as it was.", "In our tests the cohesive energies of 22 transition metals missed by 0.4 eV per atom on average, and a compound carries its elements' errors in proportion.", "The states at the Fermi level are averaged over about 0.1 eV.", "A label such as Ag1 counts that element's sites, in the structure's order.", "The formation energy is relative to fcc Ag, fcc Au and hcp Zn.", "Our list of phases has no other structure of this formula, so none was compared."], "values": {"formation_energy_eV_per_atom": -0.076, "energy_above_hull_meV_per_atom": 6, "cohesive_energy_eV_per_atom": 3.27, "band_gap_eV": 0.0, "states_at_fermi_level_per_eV_per_atom": 0.27, "unenhanced_sommerfeld_coefficient_mJ_per_K2_per_mol_of_atoms": 0.64, "density_g_per_cm3": 16.58, "volume_Å3_per_atom": 17.23, "magnetic_order": "none", "formation_energy_with_spin_orbit_eV_per_atom": -0.077, "band_gap_with_spin_orbit_eV": 0.0, "states_at_fermi_level_with_spin_orbit_per_eV_per_atom": 0.28, "dimensions_of_bonding": 3, "is_polar": false, "nearest_neighbours_Å": {"Au–Au": 2.85, "Au–Zn": 2.85, "Ag–Au": 2.9}, "neighbours": {"Ag1 and Ag2": "12 Au at 2.90 to 2.93 Å [cuboctahedron]", "Au1, Au3 and Au4": "4 Ag at 2.90 to 2.92 Å and 8 Au at 2.90 to 2.92 Å [cuboctahedron]", "Au2": "8 Au at 2.85 Å and 4 Zn at 2.90 Å [cuboctahedron]", "Au5": "8 Au (2 at 2.85, 4 at 2.90 and 2 at 2.92 Å), 2 Zn at 2.85 Å and 2 Ag at 2.93 Å [cuboctahedron]", "Zn": "12 Au (8 at 2.85 and 4 at 2.90 Å) [cuboctahedron]"}, "lowest_mixture_of_other_formulas": [{"formula": "AgAu3", "space_group": "Pm-3m", "share_of_atoms": 0.75, "formation_energy_eV_per_atom": -0.06, "structure_is_from": "the Materials Project"}, {"formula": "Au3Zn", "space_group": "Cmce", "share_of_atoms": 0.25, "formation_energy_eV_per_atom": -0.149, "structure_is_from": "the Materials Project"}], "energy_above_that_mixture_meV_per_atom": 6}, "structure": {"cell": {"a": 4.097, "c": 16.43}, "sites": [["Ag", "1a", 0, 0, 0], ["Ag", "2g", 0, 0, 0.2519], ["Au", "1c", 0.5, 0.5, 0], ["Au", "1d", 0.5, 0.5, 0.5], ["Au", "2h", 0.5, 0.5, 0.2528], ["Au", "4i", 0, 0.5, 0.1262], ["Au", "4i", 0, 0.5, 0.3796], ["Zn", "1b", 0, 0, 0.5]], "relaxed_in": "r²SCAN", "before_relaxation": {"source": "a calculated one from the Alexandria database", "space_group": "P4/mmm", "cell": {"a": 4.129, "c": 16.688}, "sites": [["Ag", "1a", 0, 0, 0], ["Ag", "2g", 0, 0, 0.2512], ["Au", "1c", 0.5, 0.5, 0], ["Au", "1d", 0.5, 0.5, 0.5], ["Au", "2h", 0.5, 0.5, 0.2525], ["Au", "4i", 0, 0.5, 0.126], ["Au", "4i", 0, 0.5, 0.3789], ["Zn", "1b", 0, 0, 0.5]]}}, "notes_on_the_results": {"notes": ["The relaxed crystal is itself among the listed phases, one from Alexandria.", "No lower state came from starting with parallel spins."]}, "run_times": {"relaxation_and_ground_state": ["The learned potential PET-MAD, first guess at the structure, which DFT may not use (16 atoms): 10 s on 4 vCPUs (AMD EPYC).", "r²SCAN single point, 4 runs (16 atoms): from 20 s (32 k-points, spin-polarised) to 41 s (144 k-points, spin-polarised, light settings) on 4 vCPUs (Intel Xeon), summing to 1.9 min.", "r²SCAN single point (16 atoms, 768 k-points): 27 s on 16 vCPUs (AMD EPYC).", "r²SCAN relaxation, 2 runs (16 atoms): 26 s (243 k-points, 6 steps) and 48 s (768 k-points, 4 steps) on 16 vCPUs (Intel Xeon).", "r²SCAN single point with band energies (16 atoms, 196 k-points, bands at 103 k-points): 17 s on 16 vCPUs (Intel Xeon).", "r²SCAN single point with density of states (16 atoms, 98 k-points, 784-point k-mesh for the density of states): 23 s on 16 vCPUs (Intel Xeon).", "r²SCAN+SOC single point with density of states (16 atoms, 98 k-points, 784-point k-mesh for the density of states): 72 s on 16 vCPUs (Intel Xeon).", "Together these used 65 vCPU-minutes."]}}